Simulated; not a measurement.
{"step": "Ir(MeCp)* + O* → Ir(cyclo[C(CH2)CHCHCHCH])* + OH*", "abbreviations": {"MeCp": "methylcyclopentadienyl, C6H7"}, "face": "Ir(100)", "about": "Part of a network of reactions for the thermal atomic layer deposition of Ir on itself. The slab was cut from the crystal at rev-vdW-DF2's lattice (a = 3.859 Å), and is 7.7 Å thick, with its lowest 60% of atoms held. In rev-vdW-DF2 its surface energy is 22% above that of the lowest face that was tried, (111). In rev-vdW-DF2's tests of this slab with Cl, CO and an adatom, a finer k-mesh than the energies' moved an energy of adsorption by up to 0.009 eV (0.5%), a wider cell (where the site was the same) by 0.02 eV (0.9%), and more held layers by 0.06 eV (3.3%), where the percentages are of those energies' mean size. This face is as it was cut. A real clean Ir(100) takes on a denser, nearly hexagonal top layer, which many adsorbates undo, and which wasn't calculated.", "method": "Plane-wave PAW DFT in our DFT code. rev-vdW-DF2 made the structures and vibrations, from starts that learned potentials proposed, and r²SCAN+rVV10, optB88-vdW and RPBE are single points on those structures. optB88-vdW is close kin to rev-vdW-DF2, so their agreement shows little, and RPBE has no dispersion, so it binds large fragments too weakly. A star marks what is adsorbed. Each fragment is alone in its cell on a clean face, where a film that grows is crowded and rough. Energies are electronic, with no zero-point energy unless they say so. The slab is Ir80, with its lowest 48 atoms held, in a cell of 1.19 nm² by 25 Å, with a dipole correction. Its k-mesh is 2×2 shifted for structures and 3×3 shifted for energies, which are extrapolated from a Gaussian smearing of 0.2 eV. Each energy had a search for lower electronic states. rev-vdW-DF2's also tested for a magnet, and the other methods have spin only where it found one. Wavenumbers are with the slab held still, so by the reduced mass the stretch of a bond to one of its atoms is too low, by up to about half where that atom is much the lighter. Reactants and products are each at their lowest found, and apart, from runs that aren't among those timed here. Atoms count as bonded within 1.22 times the sum of their covalent radii plus 0.1 Å, and hollows of different stacking aren't told apart.", "search": "The learned potential PET-MAD began 18 scans and 40 guesses with the bonds half made, and refined the lowest, which it also tried at 24 other places. Another learned potential climbed from 32 copies of the lowest tops. DFT tried 3 of the lowest paths, and a lower one may exist. Moves between sites and conformers are taken to be faster than the step. One calculator jumped between all these structures, which is the likely cause of any warning on its trajectory's energy.", "known_errors": ["Against 15 barriers of small molecules on Ru, Rh, Ir and NiAl, derived from measurements (three are those of functionals that match molecular beams, one of them RPBE), the mean absolute error was 0.41 eV (46% of the mean size) in rev-vdW-DF2, 0.50 (55%) in r²SCAN+rVV10, 0.35 (39%) in optB88-vdW and 0.16 (18%) in RPBE. On average rev-vdW-DF2 put the 7 from the gas 0.56 eV (77%) too low, the 5 splittings on the surface 0.29 eV (31%) too low and the 3 recombinations 0.28 eV (22%) too high. In rev-vdW-DF2, 29 differences between them of over 0.2 eV (0.87 on average) were 58% off, and 86% had the right sign. So rev-vdW-DF2 missed our pass mark (0.2 eV and 25%, with differences under 50% off and 85% right in sign). RPBE met it. Trends between faces are barely tested. No measured case had a halogen, a precursor or a large ligand, or was on Mo or a silicide.", "In all 26 whole reactions that were checked against tabulated enthalpies (of metal halides, carbonyls and RuO₄), all four methods put the way from the gaseous precursor to the film too far uphill, by a mean 1.6 to 1.9 eV a molecule (47% to 57% of the mean size). Their spread doesn't show this error, and how it's shared among the steps is unknown.", "A random 162 steps were searched again on PET-MAD alone, about three times as hard and from another seed. In rev-vdW-DF2 its top was over 0.1 eV lower (about 14% of a typical barrier) in 24, and that much higher in 11. Only 10 of the lower ones were converged saddles that lead to the products, and those were at most 0.5 eV lower.", "As a test of the program alone, VASP made r²SCAN+rVV10 single points on the same structures for 1099 steps of smaller fragments without spin. Its barriers differed from our DFT code's by a mean 0.004 eV (0.6% of their mean size), and by at most 0.03."], "outcome": "The top is a saddle that was converged on DFT's forces, with a negative curvature along its mode. DFT relaxations from its two sides gave the structures before and after it. Those could stop at 0.05 eV/Å, so either may be a shelf and no true minimum.", "top_above_the_reactants_eV": {"rev-vdW-DF2": 1.02, "r²SCAN+rVV10": 1.08, "optB88-vdW": 1.05, "RPBE": 1.14, "range": "0.12 eV, 11% of their mean size (0.06 eV without RPBE)"}, "reaction_energy_eV": {"rev-vdW-DF2": -0.56, "r²SCAN+rVV10": -0.68, "optB88-vdW": -0.42, "RPBE": 0.21, "range": "0.89 eV, 190% of their mean size (0.26 eV without RPBE)", "signs": "differ, but only by RPBE's"}, "rates": {"about": "By transition-state theory, at kT/h over the highest in free energy of the top and the two sides, with no tunnelling, diffusion or count of equivalent paths. Where two fragments meet, a constant is per site, and is to be multiplied by both coverages. The adsorbate's atoms vibrate harmonically on a rigid slab, with imaginary modes and those under 50 cm⁻¹ raised to that, which understates the entropy of what is loosely bound.", "°C": [200, 300, 400], "forward": {"rev-vdW-DF2_zero_point_change_to_the_top_eV": -0.15, "rev-vdW-DF2_prefactor_over_the_top_at_300_°C_per_s": "1.7e+12", "log10_rate_constant_per_s": {"rev-vdW-DF2": [2.9, 4.5, 5.7], "r²SCAN+rVV10": [2.3, 4.1, 5.3], "optB88-vdW": [2.6, 4.3, 5.5], "RPBE": [1.7, 3.5, 4.9], "range": [1.2, 1.0, 0.8], "range_without_RPBE": [0.6, 0.4, 0.4]}}, "backward": {"rev-vdW-DF2_zero_point_change_to_the_top_eV": -0.09, "rev-vdW-DF2_prefactor_over_the_top_at_300_°C_per_s": "7.0e+13", "log10_rate_constant_per_s": {"rev-vdW-DF2": [-2.1, 0.7, 2.7], "r²SCAN+rVV10": [-4.0, -0.8, 1.4], "optB88-vdW": [-0.9, 1.7, 3.5], "RPBE": [4.9, 6.5, 7.6], "range": [8.9, 7.3, 6.2], "range_without_RPBE": [3.1, 2.5, 2.1]}}}, "in_rev-vdW-DF2": {"apart": {"Ir(MeCp)*": "Ir to 4 Ir", "O*": "O to 2 Ir", "Ir(cyclo[C(CH2)CHCHCHCH])*": "Ir to 4 Ir; C to 1 Ir (×5)", "OH*": "O to 2 Ir"}, "along_the_path": {"before": {"eV_against_the_top_on_the_structures_mesh": -0.93, "parting_C2–H3_Å": 1.1, "forming_H3–O15_Å": 2.11, "bonded": "Ir to 4 Ir; O to 2 Ir"}, "top": {"eV_against_the_top_on_the_structures_mesh": 0.0, "parting_C2–H3_Å": 1.52, "forming_H3–O15_Å": 1.12, "bonded": "Ir to 4 Ir; O to 2 Ir"}, "after": {"eV_against_the_top_on_the_structures_mesh": -0.18, "parting_C2–H3_Å": 2.41, "forming_H3–O15_Å": 0.98, "bonded": "Ir to 4 Ir; O to 2 Ir"}}, "at_the_top": {"bonds_to_the_slab_Å": {"Ir1–Ir(s)": [2.58, 2.58, 2.64, 2.64], "O15–Ir(s)": [2.04, 2.05]}, "own_bonds_Å": {"Ir1–C6": 2.33, "C2–C6": 1.41, "Ir1–C7": 2.22, "C6–C7": 1.46, "Ir1–C9": 2.23, "C7–C9": 1.43, "Ir1–C11": 2.24, "C9–C11": 1.43, "Ir1–C13": 2.22, "C6–C13": 1.46, "C11–C13": 1.43}, "bader_charge_e": -0.32, "bader_charges_e": {"Ir1": 0.21, "C2": -0.13, "C6": -0.04, "C7": -0.1, "C9": -0.07, "C11": -0.07, "C13": -0.1, "O15": -0.91}, "work_function_eV": {"clean": 5.81, "with_it": 4.67}, "d_band_centre_of_the_bonded_atoms_when_clean_eV": -2.02, "largest_move_of_a_slab_atom_Å": 0.11, "wavenumbers_cm-1": "944i 53 64 78 87 111 132 212 302 305 327 345 352 385 516 549 598 605 671 796 813 826 859 890 901 960 1019 1033 1044 1078 1176 1182 1222 1280 1296 1364 1379 1411 1511 3019 3108 3137 3139 3148 3158", "structure_Å": "Ir1 0.00 0.00 1.78; C2 -0.02 2.71 3.76; H3 -0.01 3.35 2.38; H4 -0.95 3.19 4.06; H5 0.91 3.21 4.07; C6 0.00 1.30 3.72; C7 -1.15 0.40 3.63; H8 -2.19 0.72 3.61; C9 -0.70 -0.96 3.68; H10 -1.33 -1.84 3.67; C11 0.73 -0.94 3.67; H12 1.38 -1.82 3.66; C13 1.16 0.42 3.62; H14 2.19 0.76 3.60; O15 0.00 4.08 1.53; Ir(s) -1.38 -1.43 0.05; Ir(s) -1.38 1.29 0.03; Ir(s) 1.38 -1.43 0.05; Ir(s) 1.38 1.29 0.03; Ir(s) -1.44 4.04 0.08; Ir(s) 1.44 4.04 0.08"}}, "doubts": ["Some of these results are doubtful; see the notes after them."], "notes_on_the_results": {"doubts": ["Ir(cyclo[C(CH2)CHCHCHCH])* has a ring that lies on the slab, and holds its Ir by only one carbon, so it's well on the way to splitting."]}, "run_times": ["a search for a fragment's poses with the learned potential PET-MAD (94 atoms): 675 s on 16 vCPUs (Intel Xeon).", "a search for a step's saddles with the learned potential PET-MAD (95 atoms): 1,242 s on 16 vCPUs (Intel Xeon).", "rev-vdW-DF2 search for a saddle and its ends in our DFT code, with the learned potential PET-MAD choosing the steps (95 atoms): 3,180 s on 16 vCPUs (Intel Xeon).", "rev-vdW-DF2 relaxation of a slab in our DFT code (80 atoms): 58 s on 16 vCPUs (Intel Xeon).", "rev-vdW-DF2 single point on a slab in our DFT code, with a search for lower electronic states, 3 runs (80 to 95 atoms): 29 to 1,388 s each on 16 vCPUs (AMD EPYC, Intel Xeon).", "r²SCAN+rVV10 single point on a slab in our DFT code, with a search for lower electronic states, 2 runs (80 to 95 atoms): 193 to 276 s each on 16 vCPUs (AMD EPYC).", "optB88-vdW single point on a slab in our DFT code, with a search for lower electronic states, 2 runs (80 to 95 atoms): 49 to 220 s each on 16 vCPUs (AMD EPYC, Intel Xeon).", "RPBE single point on a slab in our DFT code, with a search for lower electronic states, 2 runs (80 to 95 atoms): 56 to 59 s each on 16 vCPUs (AMD EPYC).", "searches for saddles and their ends with a learned potential, and not DFT (95 atoms): 19 s on one shared H100.", "rev-vdW-DF2 force constants of an adsorbate by finite differences in our DFT code, 3 runs (95 atoms): 707 to 1,315 s each on 16 vCPUs (AMD EPYC, Intel Xeon)."]}